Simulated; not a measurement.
{"formula": "Ba3CrN3", "space_group": "P6_3/m", "property": "pair of antisites", "of": {"defect": "Ba and Cr on each other's sites", "ends_as": "another defect, in which an exchanged atom lies far from the site that it was given", "charge": 0}, "method": {"name": "r²SCAN supercell, relaxed in a fixed cell", "program": "dft", "known_error": "It wasn't checked against measurement; in our tests larger cells changed it by up to 0.52 eV, and may change it by more where the two atoms aren't neighbours or leave their sites."}, "notes": ["Two nearby atoms of unlike elements, from among Ba and Cr, were exchanged in a supercell of 56 atoms that repeats every 10.0 Å, and all atoms were relaxed in the fixed cell."], "caution": "Some of these results are doubtful; see the notes after them.", "values": {"energy_to_exchange_two_nearby_atoms_eV": 5.94}, "structure": {"cell": {"a": 8.345, "c": 5.44}, "sites": [["Ba", "6h", 0.3616, 0.0794, 0.25], ["Cr", "2c", "1/3", "2/3", 0.25], ["N", "6h", 0.1354, 0.6801, 0.25]], "relaxed_in": "r²SCAN", "starting_structure": "a calculated one from the Materials Project"}, "ground_state": {"method": "r²SCAN", "program": "dft", "energy_above_hull_meV_per_atom": 0, "magnetic_order": "none"}, "notes_on_the_results": {"notes": ["The cheapest pair is Ba–Cr (3.60 Å), whose exchange takes 5.94 eV.", "The exchanged Cr ends 1.3 Å from the site that it was given, so the energy is that of what the swap turns into, and not of a plain pair of antisites. The distances that shorten by 0.4 Å or more, to under 3.6 Å, are 1 Cr–N from 2.80 to 1.71 Å, 1 Ba–N from 4.54 to 2.58 Å, 2 Cr–N from 2.84 to 1.93 Å, 2 Ba–Cr from 4.14 to 3.25 Å, 1 Ba–N from 3.32 to 2.82 Å, 1 Cr–Cr from 3.60 to 2.80 Å and 6 more, which may include new bonds. In all, 1 Cr, 1 Ba and 1 N move by 0.8 to 2.5 Å.", "The exchanged atoms' moments: Cr +1.7 μB, against +0.0 on its own site. Each is counted in a sphere whose size follows the atom's shortest bond, so part of a change can come from that. It has a moment of 2.08 μB. A state with spin is lowest for the perfect supercell too, so its moment is unsure.", "Its cell has spin, and the perfect supercell too gains 0.35 eV by a weak, widely spread spin density, so it is set against that state. That gain is on the relaxation's coarser k-points, and either cell may have a lower pattern of spins, so it is rough. It doesn't show that the real crystal is magnetic. With that spin the perfect supercell has a gap of 0.5 eV on those k-points, though everything here treats the crystal as a metal. A learned potential (PET-OMat) gave DFT its first guess. It also pushed the atoms around this pair to look for other minima, and the lowest that it reached in that way led DFT to the form that counts. Also relaxed: Ba–Cr (3.60 Å) from its first guess, 0.05 eV higher. A further pair was relaxed only with that potential, which puts Ba–Cr (3.33 Å) higher, though it can misrank them.", "The remaining notes are on the crystal's structure and ground state.", "The ground state's bands, in r²SCAN, touch or overlap only slightly, and that functional can close a real gap."]}, "run_times": {"this_property": ["The learned potential PET-OMat, relaxations of a supercell with an antisite pair (56 atoms, 2 defect positions): 79 s on 16 vCPUs (Intel Xeon).", "r²SCAN relaxation in a fixed cell, 5 runs (56 atoms, 18 k-points): from 76 s (6 steps) to 7.2 min (spin-polarised, 13 steps) on 16 vCPUs (AMD EPYC), summing to 19 min.", "r²SCAN single point, 5 runs: from 48 s (14 atoms, 480 k-points) to 19 min (56 atoms, 120 k-points, spin-polarised) on 16 vCPUs (AMD EPYC), summing to 41 min.", "r²SCAN single point (14 atoms, 72 k-points): 22 s on 4 vCPUs (AMD EPYC).", "r²SCAN single point (56 atoms, 18 k-points, spin-polarised): 8.0 min on 16 vCPUs (Intel Xeon).", "r²SCAN single point (56 atoms, 18 k-points): 70 s on 4 vCPUs (Intel Xeon).", "Together these used 18 vCPU-hours.", "Its runs, timed or not, include those on the perfect crystal."]}}